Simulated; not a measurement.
{"formula": "MgZnSe2", "space_group": "P-4m2", "property": "barrier to an ion's migration", "of": {"ion": "Mg", "charge": 2, "mechanism": "vacancy", "path": "the easiest"}, "method": {"name": "r²SCAN+rVV10 in a supercell, on paths from nudged elastic bands in the learned potential PET-MAD", "program": "The DFT code, with UPET 0.3.1 and ASE 3.30 for the paths", "known_error": "For doubly charged ions in crystals without moments we have compared only four barriers with measurements, which plain r²SCAN missed by 0.1 to 0.3 eV, three of them too low."}, "notes": ["The barrier is the least energy, above the lowest form of one isolated vacancy, at which the hops that were found join into an endless path. The energy to make the vacancy, its binding to other defects, and zero-point motion are left out.", "The supercell has 64 atoms and repeats every 11.6 Å, with the crystal's lattice held. The vacancy is made by removing Mg²⁺, against a uniform background charge, so no polaron goes with it.", "The potential's own values and the size corrections come from structures that the learned potential PET-MAD relaxed and DFT didn't. The potential was trained on r²SCAN, and has no notion of charge.", "Each energy has its own size correction, for the strain between the defect and its periodic copies, which the potential finds in a cell of 256 atoms.", "The search follows a limited number of forms and hops, and can miss a lower path.", "Fixed settings of the search for hops, unless a run says otherwise: BFGS relaxes the defect's forms to 0.015 eV/Å or for 150 steps, whichever comes first. A band starts with 5 to 9 images between its ends, and has springs of 1 eV/Å² and the improved tangent. FIRE moves it to 0.3 eV/Å or for 25 steps, and then, with its top image climbing and looser limits for the others, to 0.04 eV/Å or for 80 steps. A band that passes a resting place is split there. A top image that hasn't settled is then moved on its own, by BFGS. A hop is given up if its ends relax to other places, if over 0.12 eV/Å is left on its top image, or if an atom jumps over 2.2 Å between images. In a larger cell BFGS relaxes each form and saddle to 0.01 eV/Å or for 110 steps, with a saddle kept from moving along its band. Any band still running 120 minutes into the search is stopped, and so is any relaxation at 180 minutes.", "Fixed settings of DFT's correction of a hop: it takes up to 10 quasi-Newton steps, which start from the potential's force constants and move no atom over 0.2 Å. They end once the next is predicted to change the energy by under 0.02 eV, or 0.06 after the last that is allowed, and that change is added. A saddle whose first forces reach 0.15 eV/Å (rms) is also tested by a step off it, if any step is left.", "The remaining notes are on the crystal's structure and ground state.", "The gap in r²SCAN+rVV10 is typically 20 to 30% too narrow, by our tests."], "caution": "The crystal's structure or ground state is in some doubt; see the notes after the results.", "structure": {"cell": {"a": 4.08, "c": 5.817}, "sites": [["Mg", "1a", 0, 0, 0], ["Zn", "1c", 0.5, 0.5, 0.5], ["Se", "2g", 0, 0.5, 0.2629]], "relaxed_in": "r²SCAN+rVV10", "starting_structure": "an ordered model of a disordered alloy, made by putting other elements into a structure from the Materials Project or the Crystallography Open Database and relaxing it with the learned potential PET-OMat"}, "values": {"barrier_eV": 0.71, "path_crosses_the_crystal": "in the ab plane", "hops_calculated_in_DFT": [{"between": "two Mg sites", "length_Å": 4.08, "direction": "along a", "saddle_above_the_lowest_form_eV": 0.71}], "neighbours_of_the_moving_ion": {"at_the_limiting_saddle": "3 Se at 2.46 to 2.63 Å, 2 more Se at 3.13 Å and 2 Zn at 3.19 Å", "nearest_other_atom_there": "Se at 3.57 Å", "nearest_Se_there_had_they_not_moved": "2.31 to 2.70 Å", "nearest_Se_when_it_is_on_its_lattice_site": "4 at 2.55 Å"}, "size_correction_in_the_barrier_eV": -0.01, "by_the_learned_potential_alone": {"barrier_eV": 0.74, "energies_along_the_limiting_hop_without_size_correction_eV": [0.0, 0.25, 0.64, 0.74, 0.73, 0.74, 0.61, 0.22, 0.0], "limiting_hop_bows_by_Å": 0.9}}, "ground_state": {"method": "r²SCAN+rVV10", "program": "dft", "energy_above_hull_meV_per_atom": 30, "magnetic_order": "none"}, "notes_on_the_results": {"notes": ["For the vacancy, DFT's energy is that of a structure which the potential relaxed and DFT didn't, since DFT's forces on it were already small.", "On the potential's vacancy and saddle, r²SCAN+rVV10 found forces of 0.06 eV/Å (rms). Relaxing the saddle in r²SCAN+rVV10 moved atoms by up to 0.06 Å. That took 1 step for the saddle.", "Joining hops into one network in all three directions takes 1.46 eV, by a calculation that rests partly on structures which only the potential relaxed. The search tries no hop longer than 6.3 Å, and the 1.46 eV hop is nearly that long, so it may have missed a lower path. The 1.46 eV is by Mg's own sites alone, and a path by way of Zn's is probably lower.", "In the supercell the potential has 0.74 eV for the saddle that limits its own easiest path, and on the same structures, with no atom moved, a second potential, PET-OMat, has 0.66 eV.", "The remaining notes are on the crystal's structure and ground state.", "Another structure of this formula, one from Alexandria in space group Pna2_1, lies 6 meV per atom below the crystal."]}, "run_times": {"this_property": ["The learned potential PET-MAD, relaxations and nudged elastic bands for a vacancy's hops (63 atoms, at least 3 paths, minima and saddles relaxed again with 255 atoms): 92 s on 16 vCPUs (Intel Xeon).", "The learned potential PET-MAD, finite-difference Hessian to precondition DFT's steps, 2 runs (63 atoms): 40 to 44 s each on 4 vCPUs (Intel Xeon).", "r²SCAN+rVV10 single point, 3 runs (63 atoms, 1 k-point, charged cell): 29 to 38 s each on 4 vCPUs (AMD EPYC), summing to 97 s.", "Together these used 37 vCPU-minutes."]}}